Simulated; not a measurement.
{"step": "AlH(N(CH3)2)2* → Al(N(CH3)2)2* + H*", "face": "θ-CuAl₂(101)", "about": "Part of a network of reactions for the thermal atomic layer deposition of CuAl2 on itself. The slab was cut from the crystal at rev-vdW-DF2's lattice (a = 6.044, c = 4.870 Å), and is 6.3 Å thick, with its lowest 42% of atoms held and Al and Cu outermost. In rev-vdW-DF2 its surface energy is 20% above that of the lowest face that was tried, (001), at chemical potentials midway between those of the film's equilibria with its two neighbouring solids. In rev-vdW-DF2's tests of this slab with Cl, CO and an adatom, a finer k-mesh than the energies' moved an energy of adsorption by up to 0.03 eV (2.5%), a wider cell (where the site was the same) by 0.01 eV (1.1%), and more held layers by 0.11 eV (10.4%), where the percentages are of those energies' mean size. By rev-vdW-DF2's static energies this ending would take up more Al even at the film's Al-poor limit, so a lone fragment here binds to a face that would probably be partly covered. The film is taken to be this form of the crystal, though it may grow in another, or be amorphous.", "method": "Plane-wave PAW DFT in our DFT code. rev-vdW-DF2 made the structures and vibrations, from starts that learned potentials proposed, and r²SCAN+rVV10, optB88-vdW and RPBE are single points on those structures. optB88-vdW is close kin to rev-vdW-DF2, so their agreement shows little, and RPBE has no dispersion, so it binds large fragments too weakly. A star marks what is adsorbed. Each fragment is alone in its cell on a clean face, where a film that grows is crowded and rough. Energies are electronic, with no zero-point energy unless they say so. The slab is Al48Cu24, with its lowest 30 atoms held, in a cell of 1.41 nm² by 25 Å, with a dipole correction. Its k-mesh is 2×2 shifted for structures and 3×3 shifted for energies, which are extrapolated from a Gaussian smearing of 0.2 eV. Each energy had a search for lower electronic states. rev-vdW-DF2's also tested for a magnet, and the other methods have spin only where it found one. Wavenumbers are with the slab held still, so by the reduced mass the stretch of a bond to one of its atoms is too low, by up to about half where that atom is much the lighter. Reactants and products are each at their lowest found, and apart, from runs that aren't among those timed here. Free molecules and solids were relaxed in rev-vdW-DF2 too, in cells and meshes of their own, and each method has one cutoff for them and the slab. Atoms count as bonded within 1.22 times the sum of their covalent radii plus 0.1 Å, and hollows of different stacking aren't told apart.", "search": "The learned potential PET-MAD began 18 scans and 40 guesses with the bonds half made, and refined the lowest, which it also tried at 24 other places. Another learned potential climbed from 32 copies of the lowest tops. DFT tried 4 of the lowest paths, and a lower one may exist. Moves between sites and conformers are taken to be faster than the step. One calculator jumped between all these structures, which is the likely cause of any warning on its trajectory's energy.", "known_errors": ["Against 15 barriers of small molecules on Ru, Rh, Ir and NiAl, derived from measurements (three are those of functionals that match molecular beams, one of them RPBE), the mean absolute error was 0.41 eV (46% of the mean size) in rev-vdW-DF2, 0.50 (55%) in r²SCAN+rVV10, 0.35 (39%) in optB88-vdW and 0.16 (18%) in RPBE. On average rev-vdW-DF2 put the 7 from the gas 0.56 eV (77%) too low, the 5 splittings on the surface 0.29 eV (31%) too low and the 3 recombinations 0.28 eV (22%) too high. In rev-vdW-DF2, 29 differences between them of over 0.2 eV (0.87 on average) were 58% off, and 86% had the right sign. So rev-vdW-DF2 missed our pass mark (0.2 eV and 25%, with differences under 50% off and 85% right in sign). RPBE met it. Trends between faces are barely tested. No measured case had a halogen, a precursor or a large ligand, or was on Mo or a silicide.", "In all 26 whole reactions that were checked against tabulated enthalpies (of metal halides, carbonyls and RuO₄), all four methods put the way from the gaseous precursor to the film too far uphill, by a mean 1.6 to 1.9 eV a molecule (47% to 57% of the mean size). Their spread doesn't show this error, and how it's shared among the steps is unknown.", "A random 162 steps were searched again on PET-MAD alone, about three times as hard and from another seed. In rev-vdW-DF2 its top was over 0.1 eV lower (about 14% of a typical barrier) in 24, and that much higher in 11. Only 10 of the lower ones were converged saddles that lead to the products, and those were at most 0.5 eV lower.", "As a test of the program alone, VASP made r²SCAN+rVV10 single points on the same structures for 1099 steps of smaller fragments without spin. Its barriers differed from our DFT code's by a mean 0.004 eV (0.6% of their mean size), and by at most 0.03."], "outcome": "The top is a saddle that was converged on DFT's forces, with a negative curvature along its mode. DFT relaxations from its two sides gave the structures before and after it. Those could stop at 0.05 eV/Å, so either may be a shelf and no true minimum.", "top_above_the_reactants_eV": {"rev-vdW-DF2": 0.61, "r²SCAN+rVV10": 0.49, "optB88-vdW": 0.7, "RPBE": 0.33, "range": "0.37 eV, 69% of their mean size (0.21 eV without RPBE)"}, "top_above_the_free_molecule_eV": {"rev-vdW-DF2": -1.73, "r²SCAN+rVV10": -2.21, "optB88-vdW": -1.71, "RPBE": -0.53, "range": "1.68 eV, 109% of their mean size (0.50 eV without RPBE)", "signs": "agree"}, "reaction_energy_eV": {"rev-vdW-DF2": 0.18, "r²SCAN+rVV10": 0.07, "optB88-vdW": 0.32, "RPBE": 0.06, "range": "0.26 eV, 165% of their mean size (0.25 eV without RPBE)", "signs": "agree"}, "rates": {"about": "By transition-state theory, at kT/h over the highest in free energy of the top and the two sides, with no tunnelling, diffusion or count of equivalent paths. Where two fragments meet, a constant is per site, and is to be multiplied by both coverages. The adsorbate's atoms vibrate harmonically on a rigid slab, with imaginary modes and those under 50 cm⁻¹ raised to that, which understates the entropy of what is loosely bound.", "°C": [200, 300, 400], "forward": {"rev-vdW-DF2_zero_point_change_to_the_top_eV": -0.08, "rev-vdW-DF2_prefactor_over_the_top_at_300_°C_per_s": "2.2e+14", "log10_rate_constant_per_s": {"rev-vdW-DF2": [8.5, 9.6, 10.4], "r²SCAN+rVV10": [9.9, 10.7, 11.3], "optB88-vdW": [7.6, 8.9, 9.8], "RPBE": [11.5, 12.1, 12.5], "range": [3.9, 3.2, 2.7], "range_without_RPBE": [2.3, 1.8, 1.5]}}, "backward": {"rev-vdW-DF2_zero_point_change_to_the_top_eV": -0.04, "rev-vdW-DF2_prefactor_over_the_top_at_300_°C_per_s": "1.4e+14", "log10_rate_constant_per_s": {"rev-vdW-DF2": [9.9, 10.7, 11.2], "r²SCAN+rVV10": [10.1, 10.9, 11.4], "optB88-vdW": [10.5, 11.2, 11.7], "RPBE": [11.6, 12.1, 12.5], "range": [1.7, 1.4, 1.3], "range_without_RPBE": [0.6, 0.5, 0.5]}}, "from_the_gas": {"about": "Of an ideal gas that is trapped at every collision, and then either leaves or takes this step, on 15 sites a nm².", "collisions_per_site_and_s_at_10_Pa": [7500.0, 6800.0, 6300.0], "log10_chance_per_collision": {"rev-vdW-DF2": [0.0, 0.0, 0.0], "r²SCAN+rVV10": [0.0, 0.0, 0.0], "optB88-vdW": [0.0, 0.0, 0.0], "RPBE": [-0.2, -0.6, -1.1], "range": [0.2, 0.6, 1.1], "range_without_RPBE": [0.0, 0.0, 0.0]}}}, "in_rev-vdW-DF2": {"apart": {"AlH(N(CH3)2)2*": "Al to 2 Al and 1 Cu; N to 1 Al (×2)", "Al(N(CH3)2)2*": "Al to 4 Al and 1 Cu; N to 1 Al (×2)", "H*": "H to 1 Al and 1 Cu"}, "along_the_path": {"before": {"eV_against_the_top_on_the_structures_mesh": 0.0, "parting_Al1–H20_Å": 1.82, "bonded": "Al to 2 Al and 1 Cu; N to 1 Al; H to 1 Cu"}, "top": {"eV_against_the_top_on_the_structures_mesh": 0.0, "parting_Al1–H20_Å": 1.89, "bonded": "Al to 2 Al and 1 Cu; N to 1 Al; H to 1 Cu"}, "after": {"eV_against_the_top_on_the_structures_mesh": -0.07, "parting_Al1–H20_Å": 2.47, "bonded": "Al to 2 Al and 1 Cu; N to 1 Al; H to 1 Al and 1 Cu"}}, "at_the_top": {"bonds_to_the_slab_Å": {"Al1–Cu(s)": [2.39], "Al1–Al(s)": [2.78, 2.87], "N6–Al(s)": [2.02], "H20–Cu(s)": [1.62]}, "own_bonds_Å": {"Al1–N6": 1.95, "C2–N6": 1.48, "N6–C7": 1.49, "Al1–N15": 1.79, "C11–N15": 1.45, "N15–C16": 1.45, "Al1–H20": 1.89}, "bader_charge_e": -0.27, "bader_charges_e": {"Al1": 1.88, "C2": 0.27, "N6": -1.51, "C7": 0.28, "C11": 0.34, "N15": -1.4, "C16": 0.36}, "work_function_eV": {"clean": 4.6, "with_it": 3.81}, "d_band_centre_of_the_bonded_atoms_when_clean_eV": -3.3, "largest_move_of_a_slab_atom_Å": 0.16, "wavenumbers_cm-1": "159i 53 54 64 70 96 118 155 170 176 193 208 212 249 253 264 288 349 371 450 501 640 762 873 969 1012 1049 1071 1076 1087 1118 1139 1155 1206 1253 1386 1393 1401 1405 1410 1419 1423 1424 1438 1441 1443 1456 1464 2856 2864 2892 2896 2902 2907 2947 2963 2970 2984 2996 3013", "structure_Å": "Al1 0.00 0.00 1.64; C2 2.00 -2.00 2.34; H3 2.09 -1.76 3.41; H4 2.34 -3.04 2.18; H5 2.67 -1.33 1.77; N6 0.60 -1.84 1.88; C7 -0.30 -2.66 2.73; H8 -1.35 -2.55 2.39; H9 -0.03 -3.73 2.66; H10 -0.24 -2.35 3.78; C11 -0.30 2.46 2.96; H12 -0.81 2.65 2.00; H13 0.56 3.16 3.01; H14 -1.00 2.74 3.78; N15 0.11 1.07 3.07; C16 0.77 0.80 4.34; H17 1.70 1.38 4.45; H18 1.02 -0.26 4.43; H19 0.11 1.07 5.19; H20 -1.84 0.04 1.21; Al(s) 0.75 1.20 -0.76; Cu(s) -1.36 -0.34 -0.29; Al(s) 0.29 -2.28 -0.07"}}, "notes": ["No barrier was sought between the gas and its adsorbed state."], "run_times": ["a search for a fragment's poses with the learned potential PET-MAD (92 atoms): 804 s on 16 vCPUs (AMD EPYC).", "a search for a step's saddles with the learned potential PET-MAD (92 atoms): 1,196 s on 16 vCPUs (AMD EPYC).", "rev-vdW-DF2 search for a saddle and its ends in our DFT code, with the learned potential PET-MAD choosing the steps, 2 runs (92 atoms): 357 to 580 s each on 16 vCPUs (AMD EPYC).", "rev-vdW-DF2 relaxation of a slab in our DFT code (72 atoms): 53 s on 16 vCPUs (Intel Xeon).", "rev-vdW-DF2 single point on a slab in our DFT code, with a search for lower electronic states, 3 runs (72 to 92 atoms): 18 to 763 s each on 16 vCPUs (AMD EPYC, Intel Xeon).", "r²SCAN+rVV10 single point on a slab in our DFT code, with a search for lower electronic states, 2 runs (72 to 92 atoms): 319 to 322 s each on 16 vCPUs (Intel Xeon).", "optB88-vdW single point on a slab in our DFT code, with a search for lower electronic states, 2 runs (72 to 92 atoms): 32 to 166 s each on 16 vCPUs (Intel Xeon).", "RPBE single point on a slab in our DFT code, with a search for lower electronic states, 2 runs (72 to 92 atoms): 27 to 80 s each on 16 vCPUs (AMD EPYC, Intel Xeon).", "searches for saddles and their ends with a learned potential, and not DFT (92 atoms): 24 s on one shared H100.", "rev-vdW-DF2 force constants of an adsorbate by finite differences in our DFT code, 4 runs (92 atoms): 457 to 900 s each on 16 vCPUs (AMD EPYC, Intel Xeon)."]}